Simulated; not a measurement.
{"formula": "ThNF", "space_group": "R-3m", "property": "refractive index and optical absorption", "method": {"name": "r²SCAN by independent particles, moved to HSE06's gap, without excitons, local fields, phonons or spin–orbit coupling", "program": "dft", "known_error": "In our tests on 54 crystals with direct gaps over 1.2 eV, it missed the refractive index measured below the gap by 3% on average, while Abbe numbers were about a quarter too high, and absorption near the edge was often only half the measured."}, "notes": ["The onsets share the error of HSE06's gap. In our tests on 150 semiconductors to which it gave 1 to 4 eV, HSE06 missed the measured gap by 0.3 eV on average, and was up to about 1 eV too narrow in ionic ones.", "Coordinates of k are in the reciprocal axes of the conventional cell.", "The remaining notes are on the crystal's structure and ground state.", "The gap in r²SCAN is typically 20 to 30% too narrow, by our tests."], "structure": {"cell": {"a": 4.008, "c": 20.323}, "sites": [["Th", "6c", 0, 0, 0.2387], ["N", "6c", 0, 0, 0.1223], ["F", "6c", 0, 0, 0.3681]], "relaxed_in": "r²SCAN", "starting_structure": "a calculated one from the Materials Project"}, "values": {"refractive_index_at_long_wavelengths": 2.22, "electronic_permittivity": 4.91, "refractive_index_at_589_nm": 2.29, "refractive_index_at_589_nm_by_polarisation": {"across c": 2.32, "along c": 2.22}, "birefringence_at_long_wavelengths": 0.088, "birefringence_at_589_nm": 0.101, "abbe_number": 23, "onset_of_direct_absorption_at_1_per_μm_eV": 4.1, "onset_above_band_gap_eV": 0.82, "onset_of_direct_absorption_at_10_per_μm_eV": 4.79, "direct_absorption_at_589_nm_per_μm": 0, "efficiency_of_an_ideal_solar_cell_0.5_μm_thick_by_direct_absorption_percent": 0.9}, "ground_state": {"method": "r²SCAN", "program": "dft", "energy_above_hull_meV_per_atom": 0, "magnetic_order": "none"}, "notes_on_the_results": {"notes": ["Every transition is moved up by 0.70 eV, which makes the least direct gap 3.29 eV, as in HSE06. That is also its band gap.", "The transition across r²SCAN's least direct gap, at a point near k = (0.33, 0.34, 0.15), is weak: its Kane energy 2|p|²/m is 0.04 eV, as a mean over polarisations (0.00 across c and 0.12 along c). The first transition at that point whose mean Kane energy is 1 eV or more lies 1.72 eV higher.", "Direct absorption that is under 1 per μm, but can still matter in a thick piece, begins at the least direct gap of 3.29 eV.", "Some polarisation reaches 1 per μm at 3.31 eV, and at 4.19 eV all of them do, a spread of 0.89 eV. By axis, it is first reached at 4.19 eV across c and 3.31 eV along c.", "Up to 10 eV, the mean ε₂, smoothed, has peaks of 8.0 at 5.9 eV, 6.3 at 7.2 eV and 4.4 at 9.7 eV."]}, "run_times": {"this_property": ["HSE06 single point with band energies (6 atoms, 108 k-points, bands at 3 k-points): 8 s on 16 vCPUs (AMD EPYC).", "r²SCAN single point with independent-particle optics, 2 runs (6 atoms, 196 k-points): 6 s (1 k-point for the optics, 35 empty bands) and 3.8 min (45 empty bands) on 4 vCPUs (AMD EPYC).", "Together these used 18 vCPU-minutes."]}}